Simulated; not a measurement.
{"formula": "Sr2SiO4", "space_group": "P2_1/m", "property": "lattice thermal conductivity", "of": {"temperature_K": 300}, "method": {"name": "harmonic phonons by finite displacements in r²SCAN", "program": "Our DFT code for the forces and phonopy 4.13 for the interpolation, with our own scripts for the force constants and sums", "known_error": "In our tests of r²SCAN, 11 of 136 crystals with a measured structure had an imaginary mode, and in 7 crystals whose lowest mode was at 20i to 73i cm⁻¹, VASP's lay within 9 cm⁻¹ of it."}, "notes": ["Wavevectors q are in the reciprocal axes of the conventional cell.", "The remaining notes are on the crystal's structure and ground state.", "The gap in r²SCAN is typically 20 to 30% too narrow, by our tests."], "caution": "Some of these results are doubtful; see the notes after them.", "values": {"conductivity_W_per_m_K": null}, "structure": {"cell": {"a": 5.193, "b": 5.738, "c": 6.986, "beta": 105.86}, "sites": [["Sr", "2e", 0.1115, 0.25, 0.1089], ["Sr", "2e", 0.7939, 0.25, 0.502], ["Si", "2e", 0.3655, 0.25, 0.7322], ["O", "2e", 0.3041, 0.25, 0.4838], ["O", "2e", 0.687, 0.25, 0.8239], ["O", "4f", 0.2063, 0.0237, 0.784]], "relaxed_in": "r²SCAN", "starting_structure": "a calculated one from the Alexandria database"}, "ground_state": {"method": "r²SCAN", "program": "our DFT code", "energy_above_hull_meV_per_atom": 97, "magnetic_order": "none"}, "notes_on_the_results": {"notes": ["No conductivity was calculated, since the Boltzmann equation needs every phonon to be real.", "There are imaginary modes at 2 of the 8 wavevectors that were calculated. The lowest calculated mode is 69i cm⁻¹ at q = (1/2, 0, 0). It has 56% of its kinetic energy on O and 41% on Sr, and moves the atoms mostly along b. O moves furthest. So the crystal would distort at 0 K, unless zero-point motion prevents it. Heat can make such a structure stable, which harmonic phonons can't show.", "The remaining notes are on the crystal's structure and ground state.", "The crystal lies 97 meV per atom above another structure of this formula, one from the Materials Project in space group P2_1/c."]}, "run_times": {"this_property": ["Our DFT code, r²SCAN single point, 110 runs: from 8 s (14 atoms, 48 k-points) to 41 s (28 atoms, 24 k-points) on 4 vCPUs (Intel Xeon), summing to 52 min.", "Our DFT code, r²SCAN DFPT permittivity and Born charges with their ground state (14 atoms, 48 k-points, further k-points of its own for the field's response): 17 s on 16 vCPUs (Intel Xeon).", "phonopy, phonon spectrum and thermal properties from given force constants (14 atoms): 4 s on 4 vCPUs (AMD EPYC).", "phonopy, phonon density of states from given force constants (14 atoms): 2 s on 4 vCPUs (AMD EPYC).", "Together these used 3.5 vCPU-hours."]}}